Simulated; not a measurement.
{"formula": "Tl3TbTm2Se6", "space_group": "C2/m", "property": "band gap", "method": {"name": "HSE06, without phonons or spin–orbit coupling, but for the values that name the coupling", "program": "our DFT code", "known_error": "In our tests on six semiconductors with 4f electrons in the core, HSE06's gap was narrower than the measured one, mostly an edge of absorption, by 0.35 eV on average and by up to 0.6."}, "notes": ["HSE06's band edges were sought on its k-mesh, at points where the ground state's bands lie at or near their edges, and where its own levels pointed to a narrower gap. So a place that symmetry doesn't fix is usually taken from those bands, and is only rough.", "Real 4f levels can lie within the gap, and absorb light below it.", "Coordinates of k are in the reciprocal axes of the conventional cell.", "The remaining notes are on the crystal's structure and ground state.", "Tb and Tm are calculated as trivalent, with their 4f electrons held in the core, so those moments and levels are left out. Their PAW files are pslibrary's, regenerated with an added f projector that was set by agreement with VASP.", "Tm's empty 4f level may really lie below the conduction band, and narrow the gap.", "The ground state's values with spin–orbit coupling are our DFT code's without it, plus the changes that VASP finds in r²SCAN, since our DFT code can't add it with our PAW files that hold 4f electrons in the core."], "caution": "The crystal's structure or ground state is in some doubt; see the notes after the results.", "values": {"band_gap_eV": 1.64, "gap_type": "indirect", "valence_top_at": "zone-boundary point k = (0, 0, 0.5)", "conduction_bottom_at": "near k = (0.11, 1, −0.04)", "least_direct_gap_eV": 2.12, "least_direct_gap_at": "zone-boundary point k = (0, 0, 0.5)", "band_gap_with_spin_orbit_eV": 1.51, "least_direct_gap_with_spin_orbit_eV": 1.89}, "structure": {"cell": {"a": 7.099, "b": 12.296, "c": 8.054, "beta": 107.09}, "sites": [["Tl", "2a", 0, 0, 0], ["Tl", "4g", 0, 0.3347, 0], ["Tb", "2d", 0, 0.5, 0.5], ["Tm", "4h", 0, 0.1668, 0.5], ["Se", "4i", 0.2298, 0, 0.7032], ["Se", "8j", 0.2373, 0.331, 0.7045]], "relaxed_in": "r²SCAN+rVV10", "starting_structure": "a calculated one from the Alexandria database"}, "ground_state": {"method": "r²SCAN+rVV10", "program": "our DFT code", "energy_above_hull_meV_per_atom": 0, "band_gap_eV": 1.39, "band_gap_with_spin_orbit_eV": 1.27, "magnetic_order_without_4f_moments": "none"}, "notes_on_the_results": {"notes": ["The gap with spin–orbit coupling is HSE06's, less the 0.13 eV that the coupling takes from the gap in VASP's r²SCAN on this structure. That is only an estimate, and may be too wide, since VASP's band edges weren't searched for. The least direct gap with it is estimated in the same way. The coupling can't be added in our DFT code, since our PAW files with 4f electrons in the core are only scalar-relativistic.", "The remaining notes are on the crystal's structure and ground state.", "The ground state's band edges weren't searched for again with spin–orbit coupling, so its gap with that may be too wide."]}, "run_times": {"this_property": ["Our DFT code, HSE06 single point with band energies (12 atoms, 48 k-points, bands at 5 k-points): 2.6 min on 16 vCPUs (AMD EPYC)."]}}